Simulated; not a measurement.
{"formula": "Ba2Y2Mn4O11", "space_group": "Cmmm", "property": "band gap and magnetic moments under pressure", "method": {"name": "r²SCAN+U (U = 1.7 eV on Mn), from cells of slightly less and more volume with the shape and atoms relaxed, at 0 K", "program": "dft", "known_error": "In our tests of r²SCAN on nine mostly stiff crystals without moments, the gap's dE/d ln V was on average 1.0 eV from the measured one and its dE/dP 7 meV per GPa, though a soft crystal's error per GPa can be many times that, and those tests say nothing of a magnet's slopes."}, "notes": ["The remaining notes are on the crystal's structure and ground state.", "In our tests on oxides, the gap in r²SCAN with a U missed measured ones by 0.5 eV on average, and was about as often too wide as too narrow.", "r²SCAN+U can choose the wrong magnetic order, or give one to a crystal that really has none."], "caution": "Some of these results are doubtful; see the notes after them.", "values": {"gap_slope_with_pressure_meV_per_GPa": -7.5, "gap_slope_with_log_volume_eV": 1.12, "least_direct_gap_slope_with_log_volume_eV": 0.9, "log_moment_slope_with_log_volume": 0.21, "hydrostatic_bulk_modulus_GPa": 148}, "structure": {"cell": {"a": 8.126, "b": 15.202, "c": 3.786}, "sites": [["Ba", "4e", 0.25, 0.25, 0], ["Y", "4g", 0.2735, 0, 0], ["Mn", "4j", 0, 0.1113, 0.5], ["Mn", "4j", 0, 0.3758, 0.5], ["O", "2c", 0.5, 0, 0.5], ["O", "4i", 0, 0.0906, 0], ["O", "4i", 0, 0.3865, 0], ["O", "4j", 0, 0.2516, 0.5], ["O", "8q", 0.2324, 0.0991, 0.5]], "relaxed_in": "r²SCAN+U (U = 1.7 eV on Mn)", "starting_structure": "a calculated one from the Materials Project"}, "ground_state": {"method": "r²SCAN+U", "program": "dft", "energy_above_hull_meV_per_atom": 20, "band_gap_eV": 1.45, "magnetic_order": "antiferromagnetic"}, "notes_on_the_results": {"notes": ["With 2% less and more volume (steps of 0.02 in ln V), and the shape and atoms relaxed, in the same magnetic order, the pressure changes by +3.11 and −2.82 GPa, which is a bulk modulus of 148 GPa. Each 1% of volume changes a by 0.35%, b by 0.43% and c by 0.22%.", "The r²SCAN+U gap changes by −22 meV when squeezed and by +22 meV when stretched, so dE/d ln V is 1.12 eV and dE/dP is −7.5 meV per GPa.", "The least direct gap changes by −17 meV when squeezed and by +19 meV when stretched, so its dE/d ln V is 0.90 eV and its dE/dP is −6.1 meV per GPa.", "The integral of the spin density's size, which is 0.85 μB per atom, changes by −0.43% when squeezed and by +0.42% when stretched, so d ln m/d ln V is 0.21.", "A slope of under 1 eV in the volume is within the method's error, so even its sign is unsure."]}, "run_times": {"this_property": ["r²SCAN+U relaxation in a fixed cell, 6 runs (38 atoms, 96 k-points, spin-polarised): from 66 s (2 steps) to 1.7 min (5 steps) on 16 vCPUs (AMD EPYC), summing to 8.8 min.", "r²SCAN+U single point with band energies, 3 runs (38 atoms, 96 k-points, bands at 25 k-points, spin-polarised): 46 to 48 s each on 16 vCPUs (AMD EPYC), summing to 2.4 min.", "Together these used 3.0 vCPU-hours."]}}